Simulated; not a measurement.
{"formula": "C40H26K2O8", "space_group": "C2/c", "property": "surface energy and band edges", "of": {"face": "(1 0 0)", "termination": "half a plane of KH, with O at 1.06 Å beneath it as cut"}, "method": {"name": "r²SCAN+rVV10 on a slab, with HSE06 for the band edges that are marked so", "program": "dft", "known_error": "In our tests on ten faces, ionisation energies were on average 0.4 eV off in HSE06 and 0.8 in r²SCAN, and up to 1.1 and 1.7 too low (MgO), and seven faces' affinities 0.3 and 0.4 eV off on average, and up to 0.9 and 1.2; the surface energy is untested."}, "notes": ["The band edges are the crystal's own, and leave out the face's states in the gap.", "The cut leaves half of one plane on each side, and a face that ends in a whole plane can have very different values.", "The cut breaks 14.7 K–O (2.70 to 2.85 Å) and 4.9 H–O (1.21 Å) bonds per nm², besides 4.9 K–O (3.21 Å) contacts, for the two new faces together.", "The slab is bare and stoichiometric. A learned potential (PET-OMat) chose its cut and starting positions, from which r²SCAN+rVV10 relaxed it, with its middle held. A reconstruction may have been missed.", "The remaining notes are on the crystal's structure and ground state.", "The gap in r²SCAN+rVV10 is typically 20 to 30% too narrow, by our tests."], "structure": {"cell": {"a": 34.844, "b": 6.861, "c": 5.947, "beta": 97.21}, "sites": [["K", "4e", 0, 0.2045, 0.25], ["H", "4e", 0, 0.6471, 0.25], ["H", "8f", 0.0801, 0.3902, 0.406], ["H", "8f", 0.1185, 0.0981, 0.0291], ["H", "8f", 0.1456, 0.394, 0.3087], ["H", "8f", 0.1852, 0.108, 0.94], ["H", "8f", 0.1976, 0.382, 0.2271], ["H", "8f", 0.2378, 0.1156, 0.8681], ["C", "8f", 0.0546, 0.2363, 0.7836], ["C", "8f", 0.0948, 0.2424, 0.724], ["C", "8f", 0.1031, 0.327, 0.5225], ["C", "8f", 0.1249, 0.1634, 0.8721], ["C", "8f", 0.1406, 0.3292, 0.4684], ["C", "8f", 0.1625, 0.1696, 0.82], ["C", "8f", 0.1714, 0.2503, 0.6157], ["C", "8f", 0.2113, 0.2498, 0.5572], ["C", "8f", 0.2202, 0.3234, 0.3499], ["C", "8f", 0.2424, 0.1758, 0.7053], ["O", "8f", 0.0308, 0.3613, 0.6767], ["O", "8f", 0.0453, 0.1203, 0.9269]], "relaxed_in": "r²SCAN+rVV10", "starting_structure": "a measured one from the Crystallography Open Database", "slab": {"atoms": 152, "thickness_A": 34.6, "surface_cell": {"a": 5.95, "b": 6.86, "gamma": 90.0}}}, "values": {"surface_energy_J_per_m2": 0.65, "ionisation_energy_eV": 4.43, "electron_affinity_eV": 1.69, "ionisation_energy_hse06_eV": 4.73, "electron_affinity_hse06_eV": 1.38, "gap_at_face_eV": 2.42, "filled_surface_states_above_valence_top_eV": 0.17, "empty_surface_states_below_conduction_bottom_eV": 0.15, "tensile_surface_stress_averaged_over_directions_N_per_m": -0.4, "outer_atoms_move_out_from_slab_middle_A": {"K": -0.51, "H": -0.12}}, "ground_state": {"method": "r²SCAN+rVV10", "program": "dft", "energy_above_hull_meV_per_atom": 146, "magnetic_order": "none"}, "run_times": {"this_property": ["The learned potential PET-OMat, first guess at the structure, which DFT may not use (76 atoms): 22 s on 4 vCPUs (Intel Xeon).", "The learned potential PET-OMat, screening and relaxations of candidate slabs, 5 runs: from 12 s (at most 128 atoms) to 10 min (at most 200 atoms, 1 face) on 16 vCPUs, summing to 31 min.", "r²SCAN+rVV10 single point, 14 runs: from 15 s (76 atoms, 6 k-points, cell with vacuum) to 11 min (228 atoms, 40 k-points, cell with vacuum) on 16 vCPUs, summing to 44 min.", "r²SCAN+rVV10 relaxation in a fixed cell, 2 runs (9 k-points, cell with vacuum): 1.7 min (152 atoms, 8 steps) and 2.0 min (76 atoms, 20 steps) on 16 vCPUs (Intel Xeon).", "r²SCAN+rVV10 single point with band energies, 3 runs: from 8 s (76 atoms, 20 k-points, bands at 1 k-point) to 81 s (152 atoms, 12 k-points, bands at 29 k-points, cell with vacuum) on 16 vCPUs, summing to 98 s.", "HSE06 single point with band energies (76 atoms, 20 k-points, bands at 3 k-points): 48 s on 32 vCPUs (Intel Xeon).", "HSE06 single point (76 atoms, 6 k-points, cell with vacuum): 2.4 min on 16 vCPUs (Intel Xeon).", "Together these used 22 vCPU-hours.", "These runs were for 4 cuts of its faces together."]}}